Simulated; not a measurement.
{"formula": "BaNiTeO6", "space_group": "P312", "property": "Raman spectrum", "method": {"name": "harmonic modes at Γ, from force constants and Born charges by perturbation theory in r²SCAN+U, and Raman tensors by perturbation theory in r²SCAN, with Placzek's formula for a powder's areas at 532 nm and 300 K, off resonance", "program": "The DFT code, with our own scripts for the modes, their symmetries and their areas", "known_error": "In our tests on 40 insulators, half of 110 measured Raman lines were met within 1.4%, and nine in ten within 7%; the line of largest area was the one that is measured strongest in 8 of 10 crystals (whose spectra we took from memory), and no efficiency was set against a measured one."}, "notes": ["Strongest means of largest area. Widths aren't calculated, and a narrow line may stand taller.", "Only a few kinds of bond are examined in naming a mode's motion, so it may also stretch others.", "The values leave out spin–orbit coupling.", "The remaining notes are on the crystal's structure and ground state.", "In a compound of low-spin Fe, Co or Ni without moments, the gap in r²SCAN+U can be too wide as well as too narrow."], "caution": "Some of these results are doubtful; see the notes after them.", "structure": {"cell": {"a": 5.041, "c": 5.86}, "sites": [["Ba", "1a", 0, 0, 0], ["Ni", "1d", "1/3", "2/3", 0.5], ["Te", "1f", "2/3", "1/3", 0.5], ["O", "6l", 0.0077, 0.3851, 0.6831]], "relaxed_in": "r²SCAN+U (U = 2.4 eV on Ni)", "starting_structure": "a calculated one from the Alexandria database"}, "values": {"lines_allowed_by_symmetry": 11, "strongest_line_cm-1": 604, "strongest_line_percent_of_area": 42, "strongest_line_efficiency_1e-9_per_cm_per_sr": 1500, "total_efficiency_1e-9_per_cm_per_sr": 3700, "lines": [{"frequency_cm-1": 93, "symmetry": "E", "area_percent_of_strongest": "<1", "kinetic_energy_and_motion": "Ba 67%"}, {"frequency_cm-1": 224, "symmetry": "E", "area_percent_of_strongest": 5, "kinetic_energy_and_motion": "O 98%"}, {"frequency_cm-1": 317, "symmetry": "A1", "area_percent_of_strongest": 2, "kinetic_energy_and_motion": "O 100%"}, {"frequency_cm-1": 325, "symmetry": "E", "area_percent_of_strongest": "<1", "kinetic_energy_and_motion": "O 70%, Te 27%"}, {"frequency_cm-1": 373, "symmetry": "E", "area_percent_of_strongest": 25, "kinetic_energy_and_motion": "O 42%, Ni 41%, Te 17%"}, {"frequency_cm-1": 517, "symmetry": "E", "area_percent_of_strongest": 3, "kinetic_energy_and_motion": "O 68%, Ni 31%; stretches Ni–O"}, {"frequency_cm-1": 532, "symmetry": "E", "area_percent_of_strongest": 73, "kinetic_energy_and_motion": "O 97%; stretches Ni–O"}, {"frequency_cm-1": 588, "symmetry": "E", "area_percent_of_strongest": 4, "kinetic_energy_and_motion": "O 96%; stretches Te–O"}, {"frequency_cm-1": 604, "symmetry": "A1", "area_percent_of_strongest": 100, "kinetic_energy_and_motion": "O 100%; stretches Ni–O"}, {"frequency_cm-1": 693, "symmetry": "E", "area_percent_of_strongest": 8, "kinetic_energy_and_motion": "O 94%; stretches Te–O"}, {"frequency_cm-1": 696, "symmetry": "A1", "area_percent_of_strongest": 18, "kinetic_energy_and_motion": "O 100%; stretches Te–O"}], "optical_modes_by_where_symmetry_allows_them": {"Raman": "3A1", "infrared": "5A2", "Raman and infrared": "8E"}, "mean_electronic_permittivity": 4.67}, "ground_state": {"method": "r²SCAN+U", "program": "dft", "energy_above_hull_meV_per_atom": 14, "magnetic_order": "none"}, "notes_on_the_results": {"notes": ["The line at 532 cm⁻¹ is 73% as strong as the strongest, so the calculation's error could make them change places.", "In the vibration at 604 cm⁻¹, with the largest move of an atom taken as 0.1 Å, the first-order changes of length include +0.10 Å for Ni–O (1.88 Å long), −0.04 Å for Te–O (1.93 Å long) and −0.04 Å for Ba–O (2.67 Å long).", "With a least direct gap of only 1.63 eV in r²SCAN, the Raman strengths are rough, and in our test a gap of 1.2 eV gave ZnO the wrong strongest line. They grow fast as a gap narrows, so any error in the gap shows in them, and a laser of 2.33 eV that is near the real gap, or above it, gives other strengths, by resonance.", "Polar modes are given at their transverse frequencies, with only the Raman area that is scattered within about 15 cm⁻¹ of those. Their longitudinal and oblique waves scatter at other frequencies, up to 705 cm⁻¹, and are left out of the lines, the total and the shares.", "A separate calculation of its harmonic spectrum, by frozen waves, found no imaginary mode at its own wavevectors."]}, "run_times": {"this_property": ["r²SCAN+U DFPT Γ-point phonons, permittivity and Born charges with their ground state (9 atoms, 150 k-points, 600-point k-mesh for the field's response in a reduced basis, 1,400-point k-mesh for the sum of the electric susceptibility): 12 min on 4 vCPUs (Intel Xeon 6975P-C).", "r²SCAN DFPT Raman tensors and χ⁽²⁾ with their ground state (9 atoms, 100 k-points, 180-point k-mesh for the density and further k-points of its own for the field's response): 57 s on 16 vCPUs (AMD EPYC).", "r²SCAN single point, 2 runs (9 atoms): 8 s (81 k-points) and 15 s (448 k-points) on 4 vCPUs (AMD EPYC).", "r²SCAN single point with band energies, 3 runs (9 atoms, 448 k-points): from 14 s (bands at 25 k-points) to 20 s (bands at 63 k-points) on 4 vCPUs (AMD EPYC), summing to 52 s.", "Together these used 69 vCPU-minutes."]}}